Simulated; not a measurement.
{"formula": "Rb2KCu2Cl7", "space_group": "I4/mmm", "property": "Bader charges", "method": {"name": "r²SCAN+U+rVV10 (U = 3 eV on Cu), with Bader's analysis of the density", "program": "our DFT code", "known_error": "In our tests on over 100 crystals, our DFT code's and VASP's mean charges of an element differed by 0.01 e in the median, and by about 0.3 e at most, in perchlorates, where our DFT code's match a calculation with all the electrons."}, "notes": ["Sites are numbered by element in the order of the structure's list, and are given only where an element's atoms differ by 0.05 e or more.", "A Bader charge is not an oxidation state: in a salt it's usually smaller, and in an alloy it also counts how the atoms share the space.", "Our own script averages the atoms' charges, and gives any maximum of the density on a bond between two like atoms of a non-metal or metalloid to those atoms.", "Electrons between the atoms, as in an electride, count as an atom's unless the density has a maximum there.", "The remaining notes are on the crystal's structure and ground state.", "r²SCAN+U+rVV10 can choose the wrong magnetic order, or give one to a crystal that really has none."], "caution": "The crystal's structure or ground state is in some doubt; see the notes after the results.", "structure": {"cell": {"a": 4.902, "c": 24.744}, "sites": [["Rb", "4e", 0, 0, 0.1792], ["K", "2a", 0, 0, 0], ["Cu", "4e", 0, 0, 0.4049], ["Cl", "2b", 0, 0, 0.5], ["Cl", "4e", 0, 0, 0.311], ["Cl", "8g", 0, 0.5, 0.0908]], "relaxed_in": "r²SCAN+U+rVV10 (U = 3 eV on Cu)", "starting_structure": "a calculated one from the Alexandria database"}, "values": {"mean_charges_e": {"Rb": 0.87, "K": 0.88, "Cu": 0.96, "Cl": -0.65}, "charges_of_unlike_sites_e": {"Cl1": -0.57, "Cl2": -0.7, "Cl3": -0.64}, "mean_basin_volumes_Å3": {"Rb": 27.1, "K": 20.2, "Cu": 10.3, "Cl": 28.3}}, "ground_state": {"method": "r²SCAN+U+rVV10", "program": "our DFT code", "energy_above_hull_meV_per_atom": 37, "magnetic_order": "antiferromagnetic"}, "notes_on_the_results": {"notes": ["The remaining notes are on the crystal's structure and ground state.", "The crystal comes out as a metal with its U, which suits insulators: a U favours moments, and an order of charges or orbitals that would open a gap can be missed."]}, "run_times": {"this_property": ["Our DFT code, r²SCAN+U+rVV10 single point with Bader charges (12 atoms, 288 k-points, spin-polarised): 87 s on 16 vCPUs (Intel Xeon)."]}}